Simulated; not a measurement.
{"property": "core-level binding energies and their shifts (XPS)", "surface": "fluorinated monoclinic HfO₂(-111), with 18.3 F per nm²", "species": "TiCl4 (titanium tetrachloride), adsorbed whole. 1 of its Cl is bonded to 1 Hf of the surface; its Ti is bonded to 2 F of the surface. Within the slab 3 Hf–F bonds opened and 2 Hf–F bonds formed.", "structure_from": "r²SCAN+rVV10 in our DFT code relaxed it, after a search with a learned potential. It's the lowest structure found in which the adsorbate stays whole, and its reactions, which may lead lower, weren't searched for. In that functional it lies at -1.04 eV from the clean slab and the free adsorbate.", "series": ["Core levels after adsorption of compounds of Ti on fluorinated monoclinic HfO₂(-111), with 18.3 F per nm², changing the ligands", "Core levels after adsorption of the compounds MCl4 on fluorinated monoclinic HfO₂(-111), with 18.3 F per nm², changing the central atom M", "Core levels after adsorption of TiCl4 on fluorinated crystalline oxides, changing the oxide", "Core levels after adsorption of TiCl4 on monoclinic HfO₂(-111), changing how the surface is ended"], "slab": "The slab was cut from the bulk crystal, with 3 trilayers, of which the lowest is held. Some of the top layer's O were each exchanged for two F, at places that were sought with the learned potential PET-MAD and ranked in r²SCAN+rVV10. That layer is an oxyfluoride, with about a quarter of the F below the surface. Its back has the same ending, which is held too. Here its cell has 48 F, 36 Hf, 48 O, Ti and 4 Cl in all, on 1.31 nm², which makes 0.76 of the added species per nm². The clean face is metastable, as a rearranged form of a slab of 132 atoms lies about 2.0 eV lower in r²SCAN+rVV10.", "definition": "A binding energy is the energy that takes one electron out of that atom's core shell, with the other electrons relaxed and the nuclei held, as in the main line of an X-ray photoelectron spectrum (XPS). It counts from the clean face's vacuum level, with the substrate's own lines held where they are on the clean face, as spectra are aligned in practice. A measured spectrum counts from the sample's Fermi level, and so lies several eV lower, so it's the distances between the lines here, the substrate's included, that compare with one. A shift is this line less the other, so that a positive one is a higher binding energy. Its initial-state part is the change in the depth of the shell's Kohn–Sham level without a hole, and its final-state part is the rest, which is negative where the hole is better screened. Satellites, multiplets and vibrations are left out.", "method": "Plane-wave PAW DFT in VASP 6.6.1, in r²SCAN, HSE06 and PBEsol, all on that one structure, with a cutoff of 450 eV, real-space projectors, Gaussian smearing of 0.05 eV, the Γ point, and the Coulomb kernel cut off across the vacuum. The PAW files are F, Hf_sv_GW, O, Ti_sv and Cl_GW. Each energy is the difference of two self-consistent total energies, with and without the hole (ΔSCF). The hole is spherical and has no spin, and the rest of the core is frozen. The runs have no spin. The electron leaves the slab. Our own classical correction turns the thin slab, with a hole in every cell, into a thick solid with one hole. It treats the hole as a charge in a layered dielectric (after Komsa and Pasquarello, Phys. Rev. Lett. 110, 095505, 2013), whose permittivity is the slab's own answer to a field in r²SCAN. With a hole the bands' fillings are held, with few or no empty bands, so VASP's warnings of too few bands and of their order are expected. The energy is minimised until a step gains under 3 meV, or for at most 16 steps (twice, if those still gain over 30), in PBEsol from the ground state's orbitals, and then in each other functional from the last one's. That aims at the state which grows out of the ground state, though where the hole pulls an empty level down, electrons can drift into it. Charges are Bader's, from critic2, and count the hole's own. They're only a rough guide to a shift, since a hole makes its atom's basin swell, and the border between two atoms of one element moves easily. So a species' gain of Bader electrons overstates what the hole draws from the slab, most of all where its atom is bonded to the surface. A bond here is a distance within about 0.4 Å of the sum of two covalent radii.", "scale": "The calculation gives only differences, so each functional is made to match one measured line of each element, which no shift depends on: Ti 2p3/2 at 453.8 eV from the Fermi level in titanium (as given by the X-Ray Data Booklet), with HSE06 made to match r²SCAN on TiCl4 gas instead; Cl 2p3/2 at 207.39 eV in HCl gas (as given by Beach, 1985); Hf 4f7/2 at 14.2 eV from the Fermi level in hafnium (as given by the X-Ray Data Booklet), with HSE06 made to match r²SCAN on HfCl4 gas instead; F 1s at 694.31 eV in HF gas (as given by Beach, 1985); O 1s at 539.9 eV in H2O gas (as given by Ozaki et al., 2016). ", "known_errors": "Our lab check was on OH, water and small molecules on oxides, half of them on TiO₂. r²SCAN missed 14 measured shifts between two lines of one element in one sample by 0.30 eV on average, or 11% of their mean size (HSE06 by 0.31 eV and PBEsol by 0.29 eV), and by 1.1 at most, and had the right sign in 14 of the 14 of 0.2 eV or more. It missed 4 distances between lines of unlike elements by 0.34 eV on average, or 0.16% (HSE06 by 0.26 eV and PBEsol by 0.53 eV), and by 0.5 at most. That met our own marks. It had no case like this one, with such a species on this sort of substrate, so these values' errors may be larger. A transition metal's own line in a compound is less sure: r²SCAN missed 6 measured shifts of Ti, Cr, Fe and Co between gases by 0.45 eV on average, or 18% (HSE06 by 0.30 eV). The scale of Ti and Hf is set in a metallic crystal, and carries over to other materials less well. On such scales r²SCAN's binding energies of gases were off from measurements by -0.1 to +0.1 eV for Sn, -1.2 to -0.3 eV for Ti, -1.1 to -0.3 eV for Cr, +0.3 to +0.4 eV for Fe and +0.2 to +0.9 eV for Co (at most 0.3%), and no other element was tested. A distance between such a line and another element's has that error too, and shifts between like compounds should be surer. On the molecules by which we chose the PAW files, r²SCAN's shifts differed on average from those of all-electron PySCF, whose whole core relaxes, by 0.09 eV for Ti (3%; 3 molecules; 0.10 eV in the final-state part alone), 0.09 eV for Cl (3%; 7 molecules; 0.03 eV in the final-state part alone), 0.04 eV for Hf (2%; 3 molecules; 0.25 eV in the final-state part alone), 0.03 eV for F (3%; 8 molecules; 0.01 eV in the final-state part alone) and 0.03 eV for O (2%; 8 molecules; 0.05 eV in the final-state part alone). In tests on a few insulators and semiconductors, a line moved by 0.03 eV on average and 0.16 at most with the holes twice as far apart, at the same coverage (21 holes, in PBEsol); by 0.03 eV on average and 0.10 at most with a thicker slab (9 holes, in PBEsol); by 0.01 eV on average and 0.08 at most with a finer k-mesh (15 holes, in PBEsol); by 0.03 eV on average and 0.13 at most with a cutoff of 600 eV and exact projectors (9 holes, in r²SCAN). Between our thin slabs of one compound, the distance of the substrate's own lines from each other varies by up to about 0.4 eV (0.7 in SrTiO₃). No shift of a surface species from a free molecule was checked against measurements, and such a one also has the error of the face's vacuum level. The lines are for this coverage, and include the field of the species in the other cells. In three PBEsol tests outside metals, a quarter of the coverage moved a line by 0.14 to 0.37 eV, or 14 to 27% of the species' change to the vacuum level. A line also depends on its structure: bonds 0.02 Å shorter moved one molecule's Hf 4f by 0.22 eV.", "doubts_on_the_structure": ["It counts as whole, but has 1 Ti–Cl bond stretched by over 18%, and so has gone part of the way to a reaction."], "not_calculated": "The lines of 2 further sorts of atom in or beside the species.", "substrate": {"about": "Its own lines are of a hole on one atom near the clean slab's middle, which is only 5 Å under its outermost atoms, moved by their initial-state shifts to the mean of that element's atoms there.", "binding_energy_eV": {"Hf 4f7/2": {"r²SCAN": 23.8, "HSE06": 23.9, "PBEsol": 23.3}, "O 1s": {"r²SCAN": 537.84, "HSE06": 537.95, "PBEsol": 537.83}}, "standard_deviation_of_those_atoms'_levels_in_r²SCAN_eV": {"Hf": 0.08, "O": 0.21}, "electronic_permittivity_in_the_slab's_middle_in_r²SCAN": 4.4, "change_of_the_vacuum_level_from_the_clean_face's_in_r²SCAN_eV": 0.19}, "lines": [{"line": "Ti 2p3/2", "atom": "Ti1", "which_is": "Ti in TiCl4, bonded to 4 Cl, and to 2 F of the surface", "atoms_like_it_with_itself": 1, "bond_lengths_ang": {"Cl": [2.17, 2.18, 2.18, 2.73], "surface F": [2.07, 2.1]}, "height_over_the_clean_face's_outermost_heavy_atom_ang": 1.3, "binding_energy_eV": {"r²SCAN": 464.81, "HSE06": 464.9, "PBEsol": 464.34}, "shifts": [{"from": "free TiCl4's Ti bonded to 4 Cl", "eV": {"r²SCAN": -0.15, "HSE06": -0.06, "PBEsol": -0.21}, "initial-state_part_in_r²SCAN_eV": 0.79, "final-state_part_in_r²SCAN_eV": -0.94}], "in_r²SCAN": {"bader_charge_without_and_with_the_hole_e": [2.1, 1.88], "species'_gain_of_bader_electrons_with_the_hole": 0.21, "correction_for_the_hole's_images_already_included_eV": 2.92}}, {"line": "Cl 2p3/2", "atom": "Cl2", "which_is": "Cl in TiCl4, bonded to Ti, and to Hf of the surface", "atoms_like_it_with_itself": 1, "bond_lengths_ang": {"Ti": [2.73], "surface Hf": [2.46]}, "height_over_the_clean_face's_outermost_heavy_atom_ang": 0.2, "binding_energy_eV": {"r²SCAN": 205.38, "HSE06": 205.46, "PBEsol": 205.31}, "shifts": [{"from": "free TiCl4's Cl bonded to Ti", "eV": {"r²SCAN": -0.65, "HSE06": -0.61, "PBEsol": -0.72}, "initial-state_part_in_r²SCAN_eV": 0.35, "final-state_part_in_r²SCAN_eV": -1.0}], "in_r²SCAN": {"bader_charge_without_and_with_the_hole_e": [-0.63, 0.06], "species'_gain_of_bader_electrons_with_the_hole": 0.22, "correction_for_the_hole's_images_already_included_eV": 2.61}}, {"line": "Cl 2p3/2", "atom": "Cl3", "which_is": "Cl in TiCl4, bonded to Ti", "atoms_like_it_with_itself": 3, "bond_lengths_ang": {"Ti": [2.18]}, "height_over_the_clean_face's_outermost_heavy_atom_ang": 2.9, "binding_energy_eV": {"r²SCAN": 204.96, "HSE06": 205.02, "PBEsol": 204.96}, "shifts": [{"from": "free TiCl4's Cl bonded to Ti", "eV": {"r²SCAN": -1.06, "HSE06": -1.05, "PBEsol": -1.07}, "initial-state_part_in_r²SCAN_eV": -0.06, "final-state_part_in_r²SCAN_eV": -1.0}], "in_r²SCAN": {"bader_charge_without_and_with_the_hole_e": [-0.45, 0.14], "species'_gain_of_bader_electrons_with_the_hole": 0.15, "range_of_the_like_atoms'_initial-state_shifts_from_this_one_eV": [-0.04, 0.09], "correction_for_the_hole's_images_already_included_eV": 2.96}}, {"line": "Hf 4f7/2", "atom": "Hf4", "which_is": "surface Hf bonded to 3 O and 3 F, and to Cl of the species", "atoms_like_it_with_itself": 1, "bond_lengths_ang": {"O": [1.96, 2.04, 2.15], "F": [2.07, 2.12, 2.24], "species Cl": [2.46]}, "height_over_the_clean_face's_outermost_heavy_atom_ang": -2.1, "binding_energy_eV": {"r²SCAN": 24.59, "HSE06": 24.73, "PBEsol": 24.04}, "shifts": [{"from": "the substrate's own line", "eV": {"r²SCAN": 0.79, "HSE06": 0.83, "PBEsol": 0.74}, "initial-state_part_in_r²SCAN_eV": 0.7, "final-state_part_in_r²SCAN_eV": 0.09}], "in_r²SCAN": {"bader_charge_without_and_with_the_hole_e": [2.65, 2.78], "correction_for_the_hole's_images_already_included_eV": 2.41}}, {"line": "F 1s", "atom": "F5", "which_is": "surface F bonded to Hf, and to Ti of the species", "atoms_like_it_with_itself": 2, "bond_lengths_ang": {"Hf": [2.03], "species Ti": [2.07]}, "height_over_the_clean_face's_outermost_heavy_atom_ang": 0.0, "binding_energy_eV": {"r²SCAN": 692.01, "HSE06": 692.04, "PBEsol": 691.87}, "in_r²SCAN": {"bader_charge_without_and_with_the_hole_e": [-0.72, -0.01], "range_of_the_like_atoms'_initial-state_shifts_from_this_one_eV": [0.0, 0.17], "correction_for_the_hole's_images_already_included_eV": 2.61}}, {"line": "Hf 4f7/2", "atom": "Hf6", "which_is": "surface Hf bonded to 5 F and 3 O", "atoms_like_it_with_itself": 2, "bond_lengths_ang": {"F": [1.9, 2.09, 2.19, 2.3, 2.33], "O": [1.95, 2.12, 2.23]}, "height_over_the_clean_face's_outermost_heavy_atom_ang": -2.1, "binding_energy_eV": {"r²SCAN": 24.28, "HSE06": 24.39, "PBEsol": 23.73}, "shifts": [{"from": "the substrate's own line", "eV": {"r²SCAN": 0.47, "HSE06": 0.49, "PBEsol": 0.44}, "initial-state_part_in_r²SCAN_eV": 0.1, "final-state_part_in_r²SCAN_eV": 0.37}], "in_r²SCAN": {"bader_charge_without_and_with_the_hole_e": [2.71, 2.91], "range_of_the_like_atoms'_initial-state_shifts_from_this_one_eV": [0.0, 0.28], "correction_for_the_hole's_images_already_included_eV": 2.35}}, {"line": "Hf 4f7/2", "atom": "Hf7", "which_is": "surface Hf bonded to 4 F and 4 O", "atoms_like_it_with_itself": 2, "bond_lengths_ang": {"F": [1.91, 2.05, 2.18, 2.24], "O": [2.1, 2.21, 2.28, 2.29]}, "height_over_the_clean_face's_outermost_heavy_atom_ang": -2.2, "binding_energy_eV": {"r²SCAN": 24.78, "HSE06": 24.89, "PBEsol": 24.21}, "shifts": [{"from": "the substrate's own line", "eV": {"r²SCAN": 0.97, "HSE06": 1.0, "PBEsol": 0.91}, "initial-state_part_in_r²SCAN_eV": 0.63, "final-state_part_in_r²SCAN_eV": 0.34}], "in_r²SCAN": {"bader_charge_without_and_with_the_hole_e": [2.74, 2.93], "range_of_the_like_atoms'_initial-state_shifts_from_this_one_eV": [0.0, 0.18], "correction_for_the_hole's_images_already_included_eV": 2.36}}], "agreement_of_the_functionals": {"shifts_whose_sign_they_agree_on": 5, "shifts_whose_sign_they_disagree_on": 0, "other_shifts_within_0.1_eV_of_zero_in_one_or_more": 1, "their_mean_span": "0.09 eV, or 13% of the shifts' mean size"}, "clean_face's_top_atoms'_binding_energies_in_r²SCAN_eV": ["F bonded to Hf, 0.0 Å deep: 690.96", "Hf bonded to 5 F and 3 O, 1.8 Å deep: 24.59", "F bonded to 2 Hf, 0.9 Å deep: 692.22", "F bonded to 3 Hf, 1.4 Å deep: 693.89", "Hf bonded to 5 F and 4 O, 2.1 Å deep: 25.17", "Hf bonded to 3 O and 4 F, 2.2 Å deep: 24.73", "Hf bonded to 3 F and 4 O, 2.7 Å deep: 24.60"], "structure": {"about": "In Å, with z along the outward normal. The atoms with lines are numbered, and the rest of the species and the slab's nearest atoms follow.", "cell_ang": [[11.87, 0.0, 0.0], [-4.945, 11.033, 0.0], [0.0, 0.0, 24.0]], "atoms": ["Ti1 0.00 0.00 0.00", "Cl2 -0.98 2.27 -1.15", "Cl3 -1.55 0.23 1.51", "Hf4 -1.78 2.30 -3.48", "F5 -1.42 -0.68 -1.34", "Hf6 -7.45 5.99 -3.44", "Hf7 -4.19 4.66 -3.56", "Cl 0.76 -1.99 0.42", "Cl 1.58 1.26 0.82", "F -6.40 5.89 -1.86", "F -4.43 3.63 -1.97", "O -7.62 7.91 -3.72", "O -2.16 4.21 -3.19", "Hf -1.89 -1.34 -3.19", "O -1.66 1.88 -5.47", "F -3.79 6.29 -2.38", "F -2.99 0.77 -2.78", "F -8.59 4.36 -2.82", "F 0.96 0.07 -1.87", "O -7.36 5.46 -5.49", "F 0.29 2.66 -3.78", "O -3.74 2.63 -4.30", "F -6.27 4.03 -3.67", "F -5.43 6.41 -4.19", "O -9.46 6.25 -4.39", "F -0.67 0.37 -3.67", "O -4.52 4.55 -5.81", "O -2.89 6.25 -4.57", "F -9.15 6.88 -2.12", "F -0.28 -2.52 -2.46", "F -8.67 9.47 -2.15", "Hf -9.67 8.26 -3.54", "F -9.52 2.16 -2.20"]}, "run_times": ["the ground state of a slab in VASP, in PBEsol and then r²SCAN and then HSE06, with its answer to a field (137 atoms): 5,031 s on 16 vCPUs (AMD EPYC).", "a core hole of a slab in VASP, in PBEsol and then r²SCAN and then HSE06, 7 runs (137 atoms): 2,143 to 3,349 s each on 16 vCPUs (AMD EPYC, Intel Xeon)."]}